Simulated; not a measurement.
{"formula": "BaEuAg2P2", "space_group": "P-3m1", "property": "relaxed structure and formation energy", "method": {"name": "r²SCAN", "program": "dft", "known_error": "On compounds other than oxides and halides in our tests, it missed measured formation enthalpies by 0.06 eV per atom and volumes by 1.6% on average. Its competing phases and elements may have used any of our builds. Put on one zero, their energies agreed within 0.13 meV per atom in nine of ten, but about one magnetic run in fifty ended in another state."}, "notes": ["A learned potential took the relaxation's first steps, and DFT finished it. No distortion of lower symmetry was looked for, except any that an order of spins or orbitals brings, so the crystal may be unstable against one.", "The hull is built from a list of measured and predicted phases of these elements, in the same method. Most of those were relaxed by a learned potential and then loosely by DFT, which in a few left the potential's cell as it was.", "In our tests the cohesive energies of 22 transition metals missed by 0.4 eV per atom on average, and a compound carries its elements' errors in proportion.", "The states at the Fermi level are averaged over about 0.1 eV.", "Our list of phases has no other structure of this formula, so none was compared.", "r²SCAN can make the volume of a compound of divalent Eu 5% too small.", "r²SCAN can choose the wrong magnetic order in a metal."], "caution": "Some of these results are doubtful; see the notes after them.", "values": {"formation_energy_eV_per_atom": -0.89, "energy_above_hull_meV_per_atom": 1, "cohesive_energy_eV_per_atom": 3.68, "band_gap_eV": 0.0, "states_at_fermi_level_per_eV_per_atom": 0.11, "unenhanced_sommerfeld_coefficient_mJ_per_K2_per_mol_of_atoms": 0.25, "density_g_per_cm3": 6.52, "volume_Å3_per_atom": 24.08, "magnetic_order": "ferromagnetic", "kind_of_order_is_decided_in_this_method": false, "net_moment_μB_per_formula_unit": 7.0, "dimensions_of_bonding": 3, "is_polar": false, "nearest_neighbours_Å": {"Ag–P": 2.56, "Eu–Ag": 3.21, "Ba–P": 3.43}, "neighbours": {"Ba": "6 P at 3.43 Å [BaP₆ octahedron, angles 81 to 99°]", "Eu": "6 Ag at 3.21 Å and 6 P at 3.23 Å [EuP₆ octahedron, angles 87 to 93°]", "Ag": "3 P at 2.56 Å and 3 Eu at 3.21 Å [AgP₃ trigonal plane]", "P": "3 Ag at 2.56 Å, 3 Eu at 3.23 Å and 3 Ba at 3.43 Å"}, "shortest_distances_of_other_pairs_Å": {"Ba–Ag": 3.45}, "lowest_mixture_of_other_formulas": [{"formula": "BaAgP", "space_group": "P6_3/mmc", "share_of_atoms": 0.5, "formation_energy_eV_per_atom": -0.888, "structure_is_from": "the Materials Project"}, {"formula": "EuAgP", "space_group": "P6_3/mmc", "share_of_atoms": 0.5, "formation_energy_eV_per_atom": -0.895, "structure_is_from": "the Materials Project"}], "energy_above_that_mixture_meV_per_atom": 1}, "structure": {"cell": {"a": 4.437, "c": 8.477}, "sites": [["Ba", "1a", 0, 0, 0], ["Eu", "1b", 0, 0, 0.5], ["Ag", "2d", "1/3", "2/3", 0.2721], ["P", "2d", "1/3", "2/3", 0.7313]], "relaxed_in": "r²SCAN", "before_relaxation": {"source": "a calculated one from the Open Quantum Materials Database", "space_group": "P-3m1", "cell": {"a": 4.457, "c": 8.404}, "sites": [["Ba", "1a", 0, 0, 0], ["Eu", "1b", 0, 0, 0.5], ["Ag", "2d", "1/3", "2/3", 0.2791], ["P", "2d", "1/3", "2/3", 0.7291]]}}, "notes_on_the_results": {"notes": ["Through its 6 P, Ba shares faces with 2 Eu, edges with 6 Ba and 6 Ag, and corners with 12 Eu and 6 Ag. Through its 6 P, Eu shares faces with 2 Ba, edges with 6 Eu and 6 Ag, and corners with 12 Ba and 6 Ag. Through its 3 P, Ag shares edges with 3 Ba and 3 Eu, and corners with 3 Ba, 3 Eu and 6 Ag (Ag–P–Ag 120°).", "The formation energy is relative to bcc Ba, distorted bcc Eu (antiferromagnetic in r²SCAN), fcc Ag and black P (measured enthalpies usually start from red P or else from white P, which lies higher).", "The magnetic order is undecided, since the lowest states are too close to rank with confidence.", "It has no gap, as the valence and conduction bands overlap, by at least 0.24 eV. r²SCAN puts europium's filled 4f states too high, which often closes a gap, and then makes its magnetic order unreliable. In that functional the crystal's electrons nearly fill whole bands, so the real one may well be a semiconductor."]}, "run_times": {"relaxation_and_ground_state": ["The learned potential PET-OMat, first guess at the structure, which DFT may not use (6 atoms): 11 s on 4 vCPUs (AMD EPYC).", "r²SCAN single point, 6 runs (6 atoms, spin-polarised): from 10 s (75 k-points) to 47 s (726 k-points) on 4 vCPUs (Intel Xeon), summing to 2.6 min.", "r²SCAN single point, 5 runs (spin-polarised): from 13 s (12 atoms, 225 k-points, light settings) to 60 s (24 atoms, 144 k-points, light settings) on 16 vCPUs (Intel Xeon), summing to 2.4 min.", "r²SCAN relaxation (6 atoms, 375 k-points, spin-polarised, 5 steps): 12 s on 16 vCPUs (Intel Xeon).", "r²SCAN single point with band energies, 2 runs (6 atoms, 726 k-points, spin-polarised): 17 s (bands at 208 k-points) and 28 s (bands at 582 k-points) on 16 vCPUs (Intel Xeon).", "r²SCAN single point with band energies, 2 runs (6 atoms, 726 k-points, spin-polarised): 35 s (bands at 1 k-point) and 37 s (bands at 21 k-points) on 4 vCPUs (Intel Xeon).", "Together these used 70 vCPU-minutes."]}}